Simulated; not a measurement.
{"formula": "La6MgGe2Se14", "space_group": "P3", "property": "electric field gradients and quadrupole couplings", "method": {"name": "r²SCAN+rVV10", "program": "dft", "known_error": "In our tests on 74 crystals, 83 quadrupole couplings of various elements lay typically 10% from the measured ones, and within 25% four times in five, though small ones can be far off."}, "notes": ["The gradients are for atoms at rest. Vzz is the tensor's principal value of largest size. A coupling is the size of eQVzz/h, for the isotope's tabulated quadrupole moment Q (Stone, IAEA, INDC(NDS)-0833, 2021). A site's number counts its element's sites in the structure's order.", "The remaining notes are on the crystal's structure and ground state.", "The gap in r²SCAN+rVV10 is typically 20 to 30% too narrow, by our tests."], "caution": "Some of these results are doubtful; see the notes after them.", "values": {"sites": {"La1": {"Vzz_1e21_V_per_m2": -7.92, "asymmetry": 0.83, "Vzz_axis": "at 49° to its shortest bond (to Se)", "isotope": "139La", "quadrupole_coupling_size_MHz": 39.4, "highest_NQR_line_MHz": 7.83}, "La2": {"Vzz_1e21_V_per_m2": -6.86, "asymmetry": 0.93, "Vzz_axis": "at 44° to its shortest bond (to Se)", "isotope": "139La", "quadrupole_coupling_size_MHz": 34.2, "highest_NQR_line_MHz": 6.64}, "Mg": {"Vzz_1e21_V_per_m2": 0.18, "asymmetry": 0.0, "isotope": "25Mg", "quadrupole_coupling_size_MHz": 0.865, "highest_NQR_line_MHz": 0.259}, "Ge1": {"Vzz_1e21_V_per_m2": -2.26, "asymmetry": 0.0, "isotope": "73Ge", "quadrupole_coupling_size_MHz": 10.7, "highest_NQR_line_MHz": 1.79}, "Ge2": {"Vzz_1e21_V_per_m2": -1.55, "asymmetry": 0.0, "isotope": "73Ge", "quadrupole_coupling_size_MHz": 7.34, "highest_NQR_line_MHz": 1.22}, "Se1": {"Vzz_1e21_V_per_m2": 31.8, "asymmetry": 0.0}, "Se2": {"Vzz_1e21_V_per_m2": 30.6, "asymmetry": 0.0}, "Se3": {"Vzz_1e21_V_per_m2": 5.1, "asymmetry": 0.42}, "Se4": {"Vzz_1e21_V_per_m2": 32.2, "asymmetry": 0.06}, "Se5": {"Vzz_1e21_V_per_m2": 5.8, "asymmetry": 0.31}, "Se6": {"Vzz_1e21_V_per_m2": 32.3, "asymmetry": 0.04}}}, "structure": {"cell": {"a": 10.759, "c": 6.089}, "sites": [["La", "3d", 0.1294, 0.3574, 0], ["La", "3d", 0.3571, 0.2267, 0.4944], ["Mg", "1a", 0, 0, 0.7634], ["Ge", "1b", "1/3", "2/3", 0.4156], ["Ge", "1c", "2/3", "1/3", 0.9076], ["Se", "1b", "1/3", "2/3", 0.7956], ["Se", "1c", "2/3", "1/3", 0.2884], ["Se", "3d", 0.0915, 0.2482, 0.524], ["Se", "3d", 0.1016, 0.5823, 0.2638], ["Se", "3d", 0.2481, 0.159, 0.0045], ["Se", "3d", 0.5199, 0.1012, 0.758]], "relaxed_in": "r²SCAN+rVV10", "starting_structure": "a guess, made by putting other elements into another crystal's structure, and relaxing or resizing it with learned potentials"}, "ground_state": {"method": "r²SCAN+rVV10", "program": "dft", "energy_above_hull_meV_per_atom": 0, "magnetic_order": "none"}, "notes_on_the_results": {"notes": ["Where the asymmetry is near 1, Vzz's sign and axis say little."]}, "run_times": {"this_property": ["r²SCAN+rVV10 single point with electric field gradients (23 atoms, 72 k-points): 28 s on 16 vCPUs (AMD EPYC)."]}}